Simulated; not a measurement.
{"formula": "SrCaSe2", "space_group": "P4/nmm", "property": "point defect", "of": {"defect": "Ca vacancy"}, "method": {"name": "HSE06 supercell at one k-point, with the atoms held where r²SCAN+rVV10 left them after a search in PBEsol, and corrected for its size", "program": "VASP 6.6.1, with our DFT code for the band gap and the permittivities, and pydefect 0.10.1 for the correction", "known_error": "This sort of defect wasn't checked systematically, but donors' levels deeper than 0.1 eV were 0.3 eV from measured ones on average, and anion vacancies' 0.5 eV; it binds localised holes less deeply than our study in r²SCAN, by up to 2 eV in the widest gaps."}, "notes": ["Charges from +4 to −2 were calculated, in a supercell of 48 atoms whose images lie 9.6 Å apart. There, at one mean-value k-point, away from Γ, VASP relaxed 42 defect structures with PBEsol, and then, with r²SCAN+rVV10, the best at each charge that the defect held. A relaxation stops, often at its first step in the second functional, once it is predicted to gain under 4 meV more in the first or 8 meV in the second, and that gain is counted. One that runs out of steps may have up to 50 meV left. The size correction (after Kumagai and Oba) uses a static permittivity of 10.7 to 11.3 by axis.", "VASP then ran HSE06 on six of the defect's structures and on the perfect cell, with the atoms held. Those are the states that were stable in r²SCAN or might become so, and the hybrid hasn't tested any other charge. The valence-band top is the perfect cell's highest level, moved by r²SCAN's step from its k-point to the true top, and the gap of 3.0 eV is HSE06's by our DFT code.", "At a charge of 0 or above, the vacancy's holes can bond the anions around it in many ways. So further starting structures brought those anions together, or moved one towards the empty site. The most promising new structures, if any, were also relaxed in r²SCAN+rVV10, and count where it finds them clearly lower. A still lower one isn't ruled out.", "Only the nearest neighbours are listed, so longer bonds may be left out.", "The remaining notes are on the crystal's structure and ground state.", "The gap in r²SCAN+rVV10 is typically 20 to 30% too narrow, by our tests."], "caution": "Some of these results are doubtful; see the notes after them.", "values": {"host_band_gap_eV": 2.99, "stable_charges": [2, 0, -2], "further_charges_may_be_stable": true, "transition_levels": [{"charges": "+2/0", "above_valence_band_eV": 0.6, "below_conduction_band_eV": 2.4}, {"charges": "0/-2", "above_valence_band_eV": 0.68, "below_conduction_band_eV": 2.32}]}, "structure": {"origin_choice": 2, "cell": {"a": 4.31, "c": 12.135}, "sites": [["Sr", "2c", 0.25, 0.25, 0.1284], ["Ca", "2c", 0.25, 0.25, 0.6216], ["Se", "2c", 0.25, 0.25, 0.3809], ["Se", "2c", 0.25, 0.25, 0.8688]], "relaxed_in": "r²SCAN+rVV10", "starting_structure": "a calculated one from the Open Quantum Materials Database"}, "ground_state": {"method": "r²SCAN+rVV10", "program": "our DFT code", "energy_above_hull_meV_per_atom": 20, "magnetic_order": "none"}, "notes_on_the_results": {"notes": ["As the Fermi level rises through the gap, the defect's charge goes from +2 to 0, then −2. (+2/0) lies 0.60 eV above the valence-band top and 2.40 eV below the conduction-band bottom. It takes more than one electron at once (negative U), and there the charge +1 lies 0.21 eV higher. (0/−2) lies 0.68 eV above the valence-band top and 2.32 eV below the conduction-band bottom. It takes more than one electron at once, but there the charge −1 lies 0.04 eV higher, so near that a negative U isn't shown.", "Counting from the valence-band top, the study from r²SCAN+rVV10's energies, in the same gap, has (+2/−1) unsettled at 0.37 eV; (−1/−2) at 1.03 eV. That study's energy at a charge of −1 isn't plain r²SCAN's, whose self-interaction tends to spread a carrier. The trapped hole's energy is taken from its orbital, as calculated in the same structure without that carrier.", "At a charge of −2, its 6 nearest Se (at first 2.92 to 3.05 Å away) move about 0.15 Å outwards. At a charge of 0, its 6 nearest Se (at first 2.92 to 3.05 Å away) move by up to 0.3 Å outwards and 0.8 Å inwards, and two Se have formed a bond of 2.44 Å. At a charge of +2, one Se atom nearby moves 2.7 Å, into the empty site, and then has 2 Se at 2.52 Å.", "With self-interaction taken out, the study in r²SCAN traps a hole 1.03 eV from the valence-band top, at a charge of −1. Methods can differ by half an eV or more on such a carrier, even on one structure.", "HSE06 often makes so wide a gap too narrow, by a few tenths of an eV or, in the widest, by over 2 eV, so levels may lie further from one edge or both than is given, and one just inside the true gap may be missed.", "The remaining notes are on the crystal's structure and ground state.", "Another structure of this formula, one from Alexandria in space group R-3m, lies 10 meV per atom below the crystal."]}, "run_times": {"this_property": ["Our DFT code, r²SCAN single point, 2 runs (8 atoms): 6 s (50 k-points) and 8 s (243 k-points) on 4 vCPUs (AMD EPYC).", "Our DFT code, r²SCAN single point with band energies, 4 runs (8 atoms): from 6 s (50 k-points, bands at 5 k-points) to 13 s (50 k-points, bands at 40 k-points) on 4 vCPUs (AMD EPYC), summing to 35 s.", "Our DFT code, HSE06 single point with band energies (8 atoms, 50 k-points, bands at 2 k-points): 43 s on 16 vCPUs (AMD EPYC).", "Our DFT code, r²SCAN DFPT Γ-point phonons, permittivity and Born charges with their ground state (8 atoms, 100 k-points, further k-points of its own for the field's response): 31 s on 16 vCPUs (AMD EPYC).", "pydefect, finite-size charge corrections, 53 runs: 2 to 9 s each on 4 vCPUs, summing to 2.8 min.", "Its runs, timed or not, include those on the perfect crystal, and the semilocal search for the defect's structures."]}}